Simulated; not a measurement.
{"what": "The passage of one Ir atom through monolayer 1T-HfSe₂ with no defect.", "series": ["Metals through monolayer 1T-HfSe₂ with no defect (the metal changes)", "Ir through openings in monolayer 1T-HfSe₂ (the opening changes)", "Ir through sheets with no defect (the sheet changes)"], "method": "Plane-wave PAW DFT in our DFT code, with a smooth cutoff about 570 eV, Gaussian smearing of 0.01 eV, a dipole correction and a search for lower electronic states at each minimum and top. Structures, and every value that names no other method, are from r²SCAN+rVV10 on Γ alone, at its own lattice constant. The values of HSE06+rVV10, rev-vdW-DF2, RPBE are single points at those structures, and not their own minima or saddles. HSE06's rVV10 has our DFT code's own fitted damping. RPBE has no dispersion. Each value under energies includes the change that r²SCAN+rVV10 gave on a Γ-centred 3×3 k-mesh. The periodic cell is neutral, with one guest, and the sheet free-standing, with no substrate, metal film or field. Energies are static, with no zero-point or thermal terms, and with collinear spin and no spin–orbit coupling.", "search": "The learned potential PET-MAD-S 1.6 proposed the structures: it dropped the atom on up to ten spots of each face (or of one, where they're alike) and put it at 16 random places in the sheet, all within 2.5 Å of the cell's middle, and relaxed 7 ways through, of which 3 had their minima relaxed in DFT. The minima and tops given here were then relaxed in r²SCAN+rVV10, with every atom free and the cell fixed, the tops by a climbing elastic band. The atom was also dropped on any of the usual sites that those lacked in r²SCAN+rVV10 itself. The path is the lowest over all those hops, which may be joined through copies by symmetry. Hops that looked far lower than the highest weren't climbed. No path was tried on which the atom stays behind in place of one of the sheet's, so a lower route may exist. The landings and the path were chosen on the coarser k-mesh. In choosing the deepest minimum, one more within 0.15 eV of the lowest was also compared on the finer one.", "lab_check": "The barriers are unchecked, as we found no measured one for a metal's passage through a known opening. Against related measurements, mostly on supported sheets or bulk crystals, r²SCAN+rVV10 missed two of our marks. Taking a top under the free atom's energy plus 0.3 eV as passable, it gave 4 of 5 reported outcomes (3 of them inferred with DFT's help), but not the only one that was blocked, Au at bilayer silica. For K on graphene it gave a binding 46% (0.46 eV) stronger, and a height just over 7% lower, than those on graphite, against marks of 25% and 7%. It met our marks on 6 bond lengths in graphene's holes (1.2% off on average; 4 are EXAFS fits of N-doped carbon powders) and on adatoms' sites and magnetism (5 of 6 right, but not Co's site).", "known_errors": "The search can miss a lower path or minimum. A second one, with other random starts and twice the effort, moved 5 of 58 random cases' barriers by over 0.1 eV: one down by 0.4 eV (53%), and four up by 8 to 14%. Another learned potential led DFT to a barrier over 0.1 eV lower in 2 of 27 (by 4 to 5%), and to such a deeper minimum in 1 of 28 (by 7% of its binding). Cells about twice as large moved 10 barriers by 0.05 eV on average (1.5% of their mean, but 45% of the smallest), and their binding energies by up to 7%, though the cases that depend most on the k-mesh weren't among them. In 4 cases VASP, on the same structures, differed by up to 0.02 eV in the barrier (at most 8%) and up to 0.13 eV in the binding energy (29% of that one).", "definitions": "A minimum counts if the guest has pulled none of the sheet's atoms from its place, or else only where no other was found. A landing is the lowest such one that an atom dropped from that side relaxed into, which can lie within the sheet, or at which the proposed paths stopped at over 2.1 Å from the middle on that side, if the way from there has the same top. A barrier is the path's top over that landing, so it leaves out the energy to get away again afterwards. The binding energy is the free atom's and the empty sheet's, less that of the deepest minimum that counts, which needn't lie on the path. A height is over the sheet's middle plane, as that lies about the atom. The solid metal is fcc Ir.", "empty_sheet": {"cell": "Hf16Se32", "unstrained_lattice_constant_A": 3.755, "faces_are_alike": true, "widest_straight_channel_radius_to_the_nuclei_A": 1.24, "cell_moment_muB": {"r²SCAN+rVV10": 0.0, "HSE06+rVV10": 0.0, "rev-vdW-DF2": 0.0, "RPBE": 0.0}, "highest_filled_and_lowest_empty_level_from_the_upper_vacuum_eV": {"r²SCAN+rVV10": [-5.88, -4.96], "HSE06+rVV10": [-6.13, -4.84]}}, "free_atom_moment_muB": {"r²SCAN+rVV10": 3.0, "HSE06+rVV10": 3.0, "rev-vdW-DF2": 3.0, "RPBE": 3.0}, "energies": {"barrier_from_above_eV": {"r²SCAN+rVV10": 1.1, "HSE06+rVV10": 1.22, "rev-vdW-DF2": 1.03, "RPBE": 1.17}, "binding_energy_eV": {"r²SCAN+rVV10": 4.88, "HSE06+rVV10": 4.78, "rev-vdW-DF2": 5.39, "RPBE": 4.31}, "top_over_the_free_atom_eV": {"r²SCAN+rVV10": -3.79, "HSE06+rVV10": -3.57, "rev-vdW-DF2": -4.35, "RPBE": -3.14}, "deepest_minimum_over_the_solid_metal_eV": {"r²SCAN+rVV10": 2.7}, "top_over_the_solid_metal_eV": {"r²SCAN+rVV10": 3.8}}, "rates": {"about": "log₁₀ of the passages a second of an atom at the upper landing, by Arrhenius's law with an assumed, and not calculated, attempt frequency of 10¹³ per second. It leaves out getting away on the far side, and the atom's leaving by easier ways.", "at_100_C": {"r²SCAN+rVV10": -1.9, "HSE06+rVV10": -3.5, "rev-vdW-DF2": -0.9, "RPBE": -2.8, "spread_in_decades": 2.6}, "at_400_C": {"r²SCAN+rVV10": 4.8, "HSE06+rVV10": 3.9, "rev-vdW-DF2": 5.3, "RPBE": 4.2, "spread_in_decades": 1.4}}, "landing_from_above": {"height_A": 1.84, "nearest_neighbours_A": {"Se": [2.37, 2.44, 2.44], "Hf": [2.71, 2.71, 2.85]}, "guest_hirshfeld_moment_muB": 0.41, "guest_bader_charge_e": -0.48, "largest_move_of_a_sheet_atom_A": 0.39, "cell_moment_muB": {"r²SCAN+rVV10": 1.0, "HSE06+rVV10": 1.0, "rev-vdW-DF2": 1.0, "RPBE": 1.0}, "highest_filled_and_lowest_empty_level_from_the_upper_vacuum_eV": {"r²SCAN+rVV10": [-5.52, -5.18], "HSE06+rVV10": [-5.81, -5.01]}}, "top_of_the_path": {"height_A": -0.0, "nearest_neighbours_A": {"Se": [2.33, 2.6, 2.63], "Hf": [2.48, 2.57, 2.59]}, "guest_hirshfeld_moment_muB": 0.38, "guest_bader_charge_e": -0.65, "sheet_bonds_opened": ["Hf–Se from 2.67 to 3.95 Å", "Hf–Se from 2.67 to 3.87 Å"], "largest_move_of_a_sheet_atom_A": 1.11, "cell_moment_muB": {"r²SCAN+rVV10": 1.0, "HSE06+rVV10": 1.0, "rev-vdW-DF2": 1.0, "RPBE": 1.0}, "highest_filled_and_lowest_empty_level_from_the_upper_vacuum_eV": {"r²SCAN+rVV10": [-5.58, -5.07], "HSE06+rVV10": [-5.83, -4.9]}, "energy_of_bending_the_sheet_alone_eV": 2.89}, "path": {"about": "From above to below, in r²SCAN+rVV10, without the finer mesh. Energies count from the landing from above, and the images' include the smearing's entropy.", "steps": [{"minimum_eV": 0.0, "height_A": 1.84, "nearest_neighbours_A": {"Se": [2.37, 2.44, 2.44], "Hf": [2.71, 2.71, 2.85]}}, {"hop": "climbed", "images_height_A": [1.84, 1.09, 1.08, -0.0, -0.81, -1.07, -1.09, -1.03, -1.84], "images_eV": [0.0, 0.21, 0.11, 0.95, 0.03, 0.09, 0.27, -0.02, 0.0], "images_cell_moment_muB": [1.0, 1.0, 1.0, 1.0, 1.0, 1.0, 1.0, 1.0, 1.0], "its_dips_relaxed": [{"minimum_eV": -0.02, "height_A": 1.03, "nearest_neighbours_A": {"Se": [2.42, 2.46, 2.65], "Hf": [2.46, 2.77, 2.9]}}, {"minimum_eV": 0.03, "height_A": -0.81, "nearest_neighbours_A": {"Se": [2.34, 2.65, 2.71], "Hf": [2.56, 2.61, 2.96, 3.16]}}]}, {"minimum_eV": 0.0, "height_A": -1.84, "nearest_neighbours_A": {"Se": [2.37, 2.44, 2.44], "Hf": [2.71, 2.71, 2.85]}}], "higher_paths_tops_eV": [1.04]}, "structures": {"about": "Cartesian positions in Å, from r²SCAN+rVV10, of the guest and of 24 of the sheet's atoms about its way.", "cell": [[15.019, 0.0, 0.0], [-7.51, 13.007, 0.0], [0.0, 0.0, 17.0]], "empty": ["Hf -0.94 1.63 0.00", "Se 0.94 0.54 1.56", "Se -0.94 -0.54 -1.55", "Hf -2.82 4.88 0.00", "Se -0.94 3.79 1.56", "Se -2.82 2.71 -1.56", "Hf 0.94 -1.63 0.00", "Se 2.82 -2.71 1.55", "Se 0.94 -3.79 -1.56", "Hf 2.81 1.63 0.00", "Se 4.69 0.54 1.56", "Se 2.82 -0.54 -1.56", "Hf 0.94 4.88 0.00", "Se 2.82 3.79 1.55", "Se 0.94 2.71 -1.56", "Hf 4.69 -1.62 0.00", "Se -4.69 -2.71 1.56", "Hf -4.69 1.62 0.00", "Se -2.82 0.54 1.56", "Se -4.69 -0.54 -1.56", "Hf -0.94 -4.88 0.00", "Hf -2.82 -1.62 0.00", "Se -0.94 -2.71 1.56", "Se -2.82 -3.79 -1.55"], "landing_from_above": ["Ir -1.02 -0.49 1.85", "Hf -0.93 1.55 0.07", "Se 1.15 0.61 1.69", "Se -0.95 -0.54 -1.65", "Hf -2.80 4.87 0.01", "Se -0.95 3.79 1.57", "Se -2.76 2.67 -1.52", "Hf 0.88 -1.59 0.04", "Se 2.81 -2.71 1.56", "Se 0.95 -3.75 -1.54", "Hf 2.82 1.64 -0.08", "Se 4.72 0.56 1.52", "Se 2.79 -0.57 -1.54", "Hf 0.94 4.87 0.02", "Se 2.84 3.78 1.54", "Se 0.91 2.69 -1.54", "Hf 4.69 -1.63 0.00", "Se -4.70 -2.70 1.57", "Hf -4.75 1.66 -0.11", "Se -3.08 0.69 1.81", "Se -4.64 -0.57 -1.52", "Hf -0.95 -4.88 -0.07", "Hf -2.75 -1.59 0.07", "Se -0.89 -2.92 1.69", "Se -2.81 -3.76 -1.54"], "top_of_the_path": ["Ir -0.81 -0.30 -0.30", "Hf -0.95 2.16 -0.08", "Se 0.84 0.56 1.52", "Se -1.43 -0.96 -2.46", "Hf -2.85 5.00 0.08", "Se -0.94 3.98 1.70", "Se -2.87 2.89 -1.62", "Hf 1.19 -1.85 0.24", "Se 2.98 -2.79 1.78", "Se 1.01 -3.82 -1.46", "Hf 2.77 1.60 0.00", "Se 4.69 0.56 1.60", "Se 2.81 -0.62 -1.47", "Hf 1.02 5.02 0.08", "Se 2.82 3.76 1.60", "Se 1.02 2.84 -1.58", "Hf 4.77 -1.60 0.06", "Se -4.65 -2.67 1.45", "Hf -4.68 1.64 -0.06", "Se -2.73 0.48 1.31", "Se -4.89 -0.47 -1.72", "Hf -0.94 -4.90 0.06", "Hf -2.94 -1.73 -0.47", "Se -1.03 -2.75 1.46", "Se -2.81 -4.10 -1.67"]}, "run_times": ["relaxation with r²SCAN+rVV10 in our DFT code (3 atoms): 8 s on 8 vCPUs (AMD EPYC).", "starting structures, relaxed by the learned potential PET-MAD-S 1.6 (48 atoms): 27 s on 4 vCPUs (AMD EPYC).", "r²SCAN+rVV10 relaxations in our DFT code, with searches for lower electronic states, 13 runs (48 to 49 atoms): 54 to 940 s each on 16 vCPUs (AMD EPYC, Intel Xeon 6975P-C).", "a search for resting places and paths, by the learned potential PET-MAD-S 1.6 (49 atoms): 907 s on 8 vCPUs (AMD EPYC).", "r²SCAN+rVV10 climbing elastic band in our DFT code, with a search for lower electronic states at its top, 8 runs (49 atoms): 917 to 2,793 s each on 16 vCPUs (AMD EPYC).", "single points in our DFT code, with searches for lower electronic states, by r²SCAN+rVV10, rev-vdW-DF2, RPBE, 6 runs (1 to 49 atoms): 139 to 802 s each on 16 vCPUs (AMD EPYC, Intel Xeon 6975P-C).", "HSE06+rVV10 single point in our DFT code, started from r²SCAN+rVV10's, with searches for lower electronic states, 5 runs (1 to 49 atoms): 28 to 35 s each on one H200.", "single points in our DFT code, with searches for lower electronic states, by r²SCAN+rVV10 (48 atoms): 203 s on 16 vCPUs (AMD EPYC).", "r²SCAN+rVV10 relaxation of the solid metal in our DFT code (1 atoms): 9 s on 8 vCPUs (AMD EPYC)."]}